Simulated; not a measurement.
{"formula": "Cs2LiVO4", "space_group": "Cmc2_1", "property": "dielectric response", "method": {"name": "r²SCAN perturbation theory, at 0 K", "program": "dft", "known_error": "In our tests against measurements, in r²SCAN, electronic permittivities under 5, in transition metals' compounds, were typically 10% off (4 crystals), and static ones under 20 were 4% off (85, mostly measured at room temperature)."}, "notes": ["The indices and the reflectance, at normal incidence, hold well below the gap and above the vibrations, and the polarisability is by Clausius and Mossotti's relation. A single permittivity is a mean over directions, and the single index and the reflectance follow from the mean electronic permittivity. The principal indices are listed lowest first, and the birefringence is their spread.", "Tensors have x along a and y in the plane of a and b, and a Born tensor is that of the atom at its site's listed position, with a row for each direction of the field. An element's sites are numbered in the structure's order.", "The listed frequencies are harmonic, at Γ and transverse, with each degenerate set given once. Stability away from Γ wasn't calculated.", "The static permittivity is for a cell that keeps its shape, so it leaves out any part from a piezoelectric strain.", "The remaining notes are on the crystal's structure and ground state.", "In a chromate or an alkali metal's vanadate, the gap in r²SCAN can be too wide, as four were by 15 to 23% in our tests."], "structure": {"cell": {"a": 6.029, "b": 12.244, "c": 8.2}, "sites": [["Cs", "4a", 0, 0.0704, 0], ["Cs", "4a", 0, 0.3935, 0.1363], ["Li", "4a", 0, 0.2044, 0.4144], ["V", "4a", 0, 0.2999, 0.6961], ["O", "4a", 0, 0.1629, 0.6508], ["O", "4a", 0, 0.3612, 0.5084], ["O", "8b", 0.2344, 0.3356, 0.8021]], "relaxed_in": "r²SCAN", "starting_structure": "a measured one from the Crystallography Open Database"}, "values": {"static_permittivity": 7.83, "electronic_permittivity": 2.95, "ionic_permittivity": 4.89, "refractive_index": 1.72, "principal_refractive_indices": [1.706, 1.72, 1.724], "birefringence": 0.018, "reflectance_below_the_gap": 0.07, "electronic_polarisability_Å3_per_formula_unit": 14.2, "static_permittivity_tensor": [[7.47, 0, 0], [0, 8.17, 0], [0, 0, 7.84]], "electronic_permittivity_tensor": [[2.97, 0, 0], [0, 2.91, 0], [0, 0, 2.96]], "born_charges_e": [{"site": "Cs1", "mean": 1.39, "tensor": [[1.48, 0, 0], [0, 1.38, -0.1], [0, -0.03, 1.3]]}, {"site": "Cs2", "mean": 1.37, "tensor": [[1.34, 0, 0], [0, 1.26, -0.04], [0, 0.04, 1.5]]}, {"site": "Li", "mean": 1.09, "tensor": [[1.27, 0, 0], [0, 0.74, 0.15], [0, 0.27, 1.27]]}, {"site": "V", "mean": 3.02, "tensor": [[3.07, 0, 0], [0, 2.87, -0.02], [0, 0.11, 3.11]]}, {"site": "O1", "mean": -1.71, "tensor": [[-1.13, 0, 0], [0, -2.77, -0.4], [0, -0.38, -1.22]]}, {"site": "O2", "mean": -1.7, "tensor": [[-1.09, 0, 0], [0, -1.39, 0.76], [0, 0.6, -2.61]]}, {"site": "O3", "mean": -1.73, "tensor": [[-2.47, -0.38, -0.8], [-0.34, -1.04, -0.17], [-0.83, -0.21, -1.68]]}], "infrared_active_frequencies_cm-1": [45, 57, 60, 71, 74, 75, 77, 85, 96, 97, 111, 118, 134, 161, 165, 187, 318, 323, 325, 341, 357, 361, 367, 377, 405, 405, 466, 499, 502, 802, 810, 813, 814, 844, 847, 873], "permittivity_that_each_adds": [0.07, 0.0, 0.0, 0.0, 0.0, 0.02, 0.0, 1.51, 1.0, 1.12, 0.04, 0.06, 0.08, 0.0, 0.0, 0.02, 0.0, 0.02, 0.02, 0.01, 0.0, 0.0, 0.03, 0.04, 0.11, 0.0, 0.14, 0.02, 0.11, 0.0, 0.13, 0.17, 0.14, 0.0, 0.0, 0.01], "other_optical_frequencies_cm-1": [44, 68, 94, 132, 164, 312, 341, 479, 821], "highest_polar_longitudinal_frequency_cm-1": 887}, "ground_state": {"method": "r²SCAN", "program": "dft", "energy_above_hull_meV_per_atom": 0, "magnetic_order": "none"}, "notes_on_the_results": {"notes": ["Of the 4.89 that the ions add to the mean permittivity, 1.51 comes from the vibration at 85 cm⁻¹ (kinetic energy 43% O, 30% Cs and 26% V), 1.12 from that at 97 cm⁻¹ (37% O, 33% Cs and 27% V) and 1.00 from that at 96 cm⁻¹ (45% O, 28% Cs and 22% V). The polar vibrations' mean frequency, weighted by what each adds and taken over inverse squares, is 103 cm⁻¹. That leaves out those under 85 cm⁻¹, which together add only 0.09.", "The lowest optical vibration's kinetic energy is 86% Cs and 11% O, and the highest one's 77% O and 21% V."]}, "run_times": {"this_property": ["r²SCAN DFPT Γ-point phonons, permittivity and Born charges with their ground state (16 atoms, 45 k-points, further k-points of its own for the field's response): 41 s on 16 vCPUs (AMD EPYC)."]}}